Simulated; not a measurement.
{"formula": "YAuSnS3", "space_group": "Cmcm", "property": "lattice thermal conductivity", "of": {"temperature_K": 300}, "method": {"name": "harmonic phonons by finite displacements in r²SCAN", "program": "Our DFT code for the forces and phonopy 4.13 for the interpolation, with our own scripts for the force constants and sums", "known_error": "In our tests of r²SCAN, 11 of 136 crystals with a measured structure had an imaginary mode, and in 7 crystals whose lowest mode was at 20i to 73i cm⁻¹, VASP's lay within 9 cm⁻¹ of it."}, "notes": ["The values leave out spin–orbit coupling."], "caution": "Some of these results are doubtful; see the notes after them.", "structure": {"cell": {"a": 4.049, "b": 14.152, "c": 10.207}, "sites": [["Y", "4a", 0, 0, 0], ["Au", "4c", 0, 0.3472, 0.25], ["Sn", "4c", 0, 0.6923, 0.25], ["S", "4c", 0, 0.066, 0.25], ["S", "8f", 0, 0.369, 0.0235]], "relaxed_in": "r²SCAN", "starting_structure": "a calculated one from the Open Quantum Materials Database"}, "values": {"conductivity_W_per_m_K": null}, "ground_state": {"method": "r²SCAN", "program": "our DFT code", "energy_above_hull_meV_per_atom": 46, "magnetic_order": "none"}, "notes_on_the_results": {"notes": ["No conductivity was calculated, since the Boltzmann equation needs every phonon to be real.", "There are imaginary modes at 2 of the 6 wavevectors that were calculated. The lowest calculated mode is 31i cm⁻¹ at Γ. It has 54% of its kinetic energy on Sn, 28% on Y and 11% on S. Sn moves furthest. So the crystal would distort at 0 K, unless zero-point motion prevents it. Heat can make such a structure stable, which harmonic phonons can't show.", "The remaining notes are on the crystal's structure and ground state.", "At its size, the gap in r²SCAN is typically 20 to 40% too narrow, by our tests, and can be under half the real one."]}, "run_times": {"this_property": ["Our DFT code, r²SCAN single point (12 atoms, 96 k-points): 21 s on 4 vCPUs (Intel Xeon).", "Our DFT code, r²SCAN single point, 54 runs: from 7 s (12 atoms, 96 k-points) to 55 s (24 atoms, 48 k-points) on 16 vCPUs, summing to 19 min.", "Our DFT code, r²SCAN DFPT permittivity and Born charges with their ground state (12 atoms, 96 k-points, further k-points of its own for the field's response): 61 s on 16 vCPUs (AMD EPYC).", "phonopy, phonon spectrum and thermal properties from given force constants (12 atoms): 4 s on 4 vCPUs (AMD EPYC).", "phonopy, phonon density of states from given force constants (12 atoms): 2 s on 4 vCPUs (AMD EPYC).", "Together these used 5.4 vCPU-hours."]}}